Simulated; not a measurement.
{"formula": "Cs2(N3)Cl", "space_group": "P4/mbm", "property": "relaxed structure and formation energy", "method": {"name": "r²SCAN+rVV10", "program": "dft", "known_error": "On compounds with a large volume per atom in our tests, it missed measured formation enthalpies by 0.06 eV per atom and volumes by 1.7% on average. Its competing phases and elements may have used any of our builds. Put on one zero, their energies agreed within 0.13 meV per atom in nine of ten, but about one magnetic run in fifty ended in another state."}, "notes": ["A learned potential took the relaxation's first steps, and DFT finished it. No distortion of lower symmetry was looked for, except any that an order of spins or orbitals brings, so the crystal may be unstable against one.", "The hull is built from a list of measured and predicted phases of these elements, in the same method. Most of those were relaxed by a learned potential and then loosely by DFT, which in a few left the potential's cell as it was.", "A label such as N1 counts that element's sites, in the structure's order.", "The formation energy is relative to bcc Cs, N₂ molecules and Cl₂ molecules.", "Our list of phases has no other structure of this formula, so none was compared.", "r²SCAN makes azides too stable beside N₂. In our tests without dispersion, 11 metal azides all came out below their measured formation enthalpies (Gray and Waddington, 1956, Proc. R. Soc. Lond. A 235, 106), by 0.5 to 1.1 eV for each N₃ group. So an azide can seem stable though the real one would release energy by giving off N₂.", "The gap in r²SCAN+rVV10 is typically 20 to 30% too narrow, by our tests."], "structure": {"cell": {"a": 6.12, "c": 8.074}, "sites": [["Cs", "4e", 0, 0, 0.2379], ["N", "2c", 0, 0.5, 0.5], ["N", "4h", 0.136, 0.636, 0.5], ["Cl", "2d", 0, 0.5, 0]], "relaxed_in": "r²SCAN+rVV10", "before_relaxation": {"source": "a calculated one, made by putting other elements into a structure from the Materials Project or the Crystallography Open Database and relaxing it with the learned potential PET-OMat", "space_group": "P4/mbm", "cell": {"a": 6.36, "c": 8.21}, "sites": [["Cs", "4e", 0, 0, 0.2438], ["N", "2c", 0, 0.5, 0.5], ["N", "4h", 0.1322, 0.6322, 0.5], ["Cl", "2d", 0, 0.5, 0]]}}, "values": {"formation_energy_eV_per_atom": -0.946, "energy_above_hull_meV_per_atom": 1, "cohesive_energy_eV_per_atom": 3.82, "band_gap_eV": 4.32, "gap_is_direct": true, "least_direct_gap_eV": 4.32, "density_g_per_cm3": 3.77, "volume_Å3_per_atom": 25.2, "magnetic_order": "none", "dimensions_of_bonding": 3, "is_polar": false, "nearest_neighbours_Å": {"N–N": 1.18, "Cs–N": 3.18, "Cs–Cl": 3.61}, "neighbours": {"Cs": "4 N at 3.18 Å and 4 Cl at 3.61 Å [4 more N at 3.72 Å]", "N1": "2 N at 1.18 Å (180° apart)", "N2": "1 N at 1.18 Å and 4 Cs at 3.18 Å", "Cl": "8 Cs at 3.61 Å"}, "shortest_distances_of_other_pairs_Å": {"Cs–Cs": 3.84}, "lowest_mixture_of_other_formulas": [{"formula": "CsN3", "space_group": "I4/mcm", "share_of_atoms": 0.667, "formation_energy_eV_per_atom": -0.25, "structure_is_from": "the Materials Project"}, {"formula": "CsCl", "space_group": "Pm-3m", "share_of_atoms": 0.333, "formation_energy_eV_per_atom": -2.341, "structure_is_from": "the Materials Project"}], "energy_above_that_mixture_meV_per_atom": 1}, "notes_on_the_results": {"notes": ["No moments survive from a start with parallel spins.", "The band gap is direct, at Z."]}, "run_times": {"relaxation_and_ground_state": ["The learned potential PET-MAD, first guess at the structure, which DFT may not use (12 atoms): 10 s on 4 vCPUs (Intel Xeon).", "r²SCAN+rVV10 single point, 2 runs (12 atoms): 8 s (36 k-points, spin-polarised) and 9 s (150 k-points) on 4 vCPUs.", "r²SCAN+rVV10 relaxation (12 atoms, 36 k-points, 5 steps): 11 s on 4 vCPUs (AMD EPYC).", "r²SCAN+rVV10 single point with band energies, 2 runs (12 atoms, 36 k-points): 6 s (bands at 16 k-points) and 22 s (bands at 65 k-points) on 4 vCPUs (Intel Xeon).", "Together these used 4.4 vCPU-minutes."]}}